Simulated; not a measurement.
{"formula": "La2Pd2GeP", "space_group": "P-6m2", "property": "relaxed structure and formation energy", "method": {"name": "r²SCAN", "program": "dft", "known_error": "On alloys and other crystals with few anions or none in our tests, it missed measured formation enthalpies by 0.05 eV per atom and volumes by 1.5% on average. Its competing phases and elements may have used any of our builds. Put on one zero, their energies agreed within 0.13 meV per atom in nine of ten, but about one magnetic run in fifty ended in another state."}, "notes": ["A learned potential took the relaxation's first steps, and DFT finished it. No distortion of lower symmetry was looked for, except any that an order of spins or orbitals brings, so the crystal may be unstable against one.", "The hull is built from a list of measured and predicted phases of these elements, in the same method. Most of those were relaxed by a learned potential and then loosely by DFT, which in a few left the potential's cell as it was.", "In our tests the cohesive energies of 22 transition metals missed by 0.4 eV per atom on average, and a compound carries its elements' errors in proportion.", "The states at the Fermi level are averaged over about 0.1 eV.", "A label such as Pd1 counts that element's sites, in the structure's order.", "Our list of phases has no other structure of this formula, so none was compared."], "structure": {"cell": {"a": 4.309, "c": 8.266}, "sites": [["La", "2g", 0, 0, 0.2427], ["Pd", "1c", "1/3", "2/3", 0], ["Pd", "1f", "2/3", "1/3", 0.5], ["Ge", "1d", "1/3", "2/3", 0.5], ["P", "1e", "2/3", "1/3", 0]], "relaxed_in": "r²SCAN", "before_relaxation": {"source": "a calculated one from the Open Quantum Materials Database", "space_group": "P-6m2", "cell": {"a": 4.332, "c": 8.231}, "sites": [["La", "2g", 0, 0, 0.2419], ["Pd", "1c", "1/3", "2/3", 0], ["Pd", "1f", "2/3", "1/3", 0.5], ["Ge", "1d", "1/3", "2/3", 0.5], ["P", "1e", "2/3", "1/3", 0]]}}, "values": {"formation_energy_eV_per_atom": -1.219, "energy_above_hull_meV_per_atom": 11, "cohesive_energy_eV_per_atom": 5.11, "band_gap_eV": 0.0, "states_at_fermi_level_per_eV_per_atom": 0.48, "unenhanced_sommerfeld_coefficient_mJ_per_K2_per_mol_of_atoms": 1.12, "density_g_per_cm3": 7.42, "volume_Å3_per_atom": 22.15, "magnetic_order": "none", "dimensions_of_bonding": 3, "is_polar": false, "nearest_neighbours_Å": {"Pd–Ge": 2.49, "Pd–P": 2.49, "La–Pd": 3.2}, "neighbours": {"La": "6 Pd (3 at 3.20 and 3 at 3.27 Å), 3 P at 3.20 Å, 3 Ge at 3.27 Å and 1 La at 4.01 Å", "Pd1": "3 P at 2.49 Å and 6 La at 3.20 Å [PdP₃ trigonal plane]", "Pd2": "3 Ge at 2.49 Å and 6 La at 3.27 Å", "Ge": "3 Pd at 2.49 Å and 6 La at 3.27 Å", "P": "3 Pd at 2.49 Å and 6 La at 3.20 Å"}, "lowest_mixture_of_other_formulas": [{"formula": "LaPdGe", "space_group": "Pnma", "share_of_atoms": 0.5, "formation_energy_eV_per_atom": -1.019, "structure_is_by_analogy": true}, {"formula": "LaPdP", "space_group": "P6_3/mmc", "share_of_atoms": 0.5, "formation_energy_eV_per_atom": -1.442, "structure_is_from": "the Materials Project"}], "energy_above_that_mixture_meV_per_atom": 11}, "notes_on_the_results": {"notes": ["Through its 3 P, La shares a face with 1 La, edges with 3 Pd, and corners with 12 La (La–P–La 85 to 134°) and 3 Pd. Through its 3 P, Pd1 shares edges with 6 La, and corners with 6 La and 6 Pd (Pd–P–Pd 120°). That count leaves out Ge.", "The formation energy is relative to double hcp La, fcc Pd (ferromagnetic in r²SCAN, unlike the real metal; the moments lower that metal by about 10 meV per Pd atom), diamond Ge and black P (measured enthalpies usually start from red P or else from white P, which lies higher).", "No lower state came from starting with parallel or opposed spins."]}, "run_times": {"relaxation_and_ground_state": ["The learned potential PET-MAD, first guess at the structure, which DFT may not use (6 atoms): 9 s on 4 vCPUs (AMD EPYC).", "r²SCAN single point, 9 runs: from 8 s (6 atoms, 384 k-points, light settings) to 32 s (12 atoms, 192 k-points, spin-polarised, light settings) on 4 vCPUs (AMD EPYC), summing to 2.2 min.", "r²SCAN single point, 2 runs (12 atoms, spin-polarised, light settings): 14 s (160 k-points) and 22 s (256 k-points) on 16 vCPUs (AMD EPYC).", "r²SCAN relaxation (6 atoms, 405 k-points, 5 steps): 18 s on 4 vCPUs (AMD EPYC).", "r²SCAN single point with band energies (6 atoms, 405 k-points, bands at 147 k-points): 21 s on 4 vCPUs (AMD EPYC).", "Together these used 21 vCPU-minutes."]}}